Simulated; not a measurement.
{"formula": "ScZr2NiAg2Al3", "space_group": "Amm2", "property": "Bader charges", "method": {"name": "r²SCAN, with Bader's analysis of the density", "program": "our DFT code", "known_error": "In our tests on over 100 crystals, our DFT code's and VASP's mean charges of an element differed by 0.01 e in the median, and by about 0.3 e at most, in perchlorates, where our DFT code's match a calculation with all the electrons."}, "notes": ["Sites are numbered by element in the order of the structure's list, and are given only where an element's atoms differ by 0.05 e or more.", "A Bader charge is not an oxidation state: in a salt it's usually smaller, and in an alloy it also counts how the atoms share the space.", "Our own script averages the atoms' charges, and gives any maximum of the density on a bond between two like atoms of a non-metal or metalloid to those atoms.", "Electrons between the atoms, as in an electride, count as an atom's unless the density has a maximum there."], "structure": {"cell": {"a": 4.03, "b": 11.569, "c": 6.854}, "sites": [["Sc", "2a", 0, 0, 0], ["Zr", "4d", 0, 0.198, 0.4112], ["Ni", "2a", 0, 0, 0.61], ["Ag", "4e", 0.5, 0.1627, 0.1084], ["Al", "2b", 0.5, 0, 0.3812], ["Al", "4e", 0.5, 0.1187, 0.7242]], "relaxed_in": "r²SCAN", "starting_structure": "a calculated one from the Open Quantum Materials Database"}, "values": {"mean_charges_e": {"Sc": 1.57, "Zr": 1.48, "Ni": -2.89, "Ag": -2.13, "Al": 0.87}, "charges_of_unlike_sites_e": {"Al1": 0.92, "Al2": 0.85}, "mean_basin_volumes_Å3": {"Sc": 11.5, "Zr": 15.7, "Ni": 25.0, "Ag": 27.4, "Al": 12.4}}, "ground_state": {"method": "r²SCAN", "program": "our DFT code", "energy_above_hull_meV_per_atom": 84, "magnetic_order": "none"}, "run_times": {"this_property": ["Our DFT code, r²SCAN single point with Bader charges (9 atoms, 540 k-points): 2.3 min on 4 vCPUs (Intel Xeon)."]}}